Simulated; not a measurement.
{"formula": "Li2IrSi3", "space_group": "P6_3/mmc", "property": "plasma frequency and Fermi velocity", "method": {"name": "r²SCAN", "program": "The DFT code and BoltzTraP2 26.3.1", "known_error": "In our tests on 28 metals, its plasma frequencies missed the measured ones by 13% in the median and were mostly too high, most of all in the magnets Fe and FeSn, at 1.7 and 2.6 times the measured."}, "notes": ["BoltzTraP2 interpolated the bands from 630 irreducible k-points. The sums over the Fermi surface are at 300 K, without spin–orbit coupling. The plasma frequency is Drude's, unscreened. All electrons are taken to have one mean free path λ, which isn't calculated. Correlations that make electrons heavier are left out."], "values": {"plasma_frequency_eV": 4.13, "rms_fermi_velocity_1e5_m_per_s": 6.14, "resistivity_times_mean_free_path_1e-16_ohm_m2": 18.2, "lowest_plasma_frequency_eV": 3.91, "highest_plasma_frequency_eV": 4.53, "resistivity_times_mean_free_path_along_best_axis_1e-16_ohm_m2": 16.1, "resistivity_times_mean_free_path_along_worst_axis_1e-16_ohm_m2": 19.6}, "structure": {"cell": {"a": 4.983, "c": 7.87}, "sites": [["Li", "4f", "1/3", "2/3", 0.0582], ["Ir", "2a", 0, 0, 0], ["Si", "6h", 0.829, 0.658, 0.25]], "relaxed_in": "r²SCAN", "starting_structure": "a calculated one from the Open Quantum Materials Database"}, "ground_state": {"method": "r²SCAN", "program": "dft", "energy_above_hull_meV_per_atom": 0, "magnetic_order": "none"}, "notes_on_the_results": {"notes": ["The plasma frequency is 3.91 eV in the ab plane and 4.53 along c, with a root mean square of 4.13.", "The resistivity times λ is 19.6 × 10⁻¹⁶ Ω m² in the ab plane and 16.1 along c, with a harmonic mean of 18.2."]}, "run_times": {"this_property": ["r²SCAN single point with band energies (12 atoms, 320 k-points, bands at 56 k-points): 12 s on 4 vCPUs (AMD EPYC).", "r²SCAN single point with band energies, 6 runs (12 atoms, 320 k-points): from 5 s (bands at 105 k-points) to 11 s (bands at 630 k-points) on 16 vCPUs, summing to 51 s.", "BoltzTraP2, band interpolation and Boltzmann transport, 4 runs (12 atoms, 3 bands): from 4 s (56 irreducible k-points) to 8 s (630 irreducible k-points) on 4 vCPUs (Intel Xeon), summing to 23 s.", "Together these used 16 vCPU-minutes."]}}